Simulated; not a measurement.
{"formula": "RuSi", "space_group": "P2_13", "property": "a dopant's or impurity's charge states, levels and formation energy", "of": {"defect": "interstitial H"}, "series": ["Guests between the atoms in RuSi (P2_13)", "H between the atoms in different crystals"], "results": {"r²SCAN": {"method": {"name": "r²SCAN supercell at one k-point, searched from several starting structures in PBEsol, corrected for its size, and set against HSE06's band edges, with the energies of the states that are stable or nearly so from a larger supercell of 160 atoms at four k-points", "program": "VASP 6.6.1 for the supercells and the alignment of the band edges, and our DFT code for the host's permittivities, gap in HSE06 and competing phases, with our own scripts for the search, the relaxations and the size correction", "known_error": "As it's run here, 10 levels of interstitial hydrogen were 0.07 eV from measured ones on average, or 25% of their mean depth, and mostly too deep. For impurities of all sorts it missed our pass mark in Ge, since it lacked over a fifth of the levels and it often mistook the change from one guest to another: 29 levels were 24% of the gap off on average, and mostly too high. The tests of the method as it's run here weren't blind: the calculation, and our rules for which values count, were refined after results on those cases had been seen, though nothing was fitted to them. With earlier builds and no larger supercell, a blind test passed our mark on hydrogen in eight semiconductors, whose depths were 0.07 eV from measured ones on average (17% of the mean depth). Formation energies were checked only for 8 interstitial 3d metals in Si, and were 0.43 eV (16%) from measured ones on average, and mostly too low.", "formation_energies": "They are VASP's, all lowered by 0.01 eV, which is our DFT code's difference from it on single points at a charge of +1, each with its own elements. That is because VASP's PAW files here are lighter."}, "values": {"host_band_gap_in_HSE06_eV": 0.74, "stable_charges": [1, 0], "transition_levels": [{"charges": "+1/0", "rests_on": "a hydrogen-like model with r²SCAN's band mass", "above_valence_band_eV": 0.73, "below_conduction_band_eV": 0.01, "kind": "shallow donor"}], "formation_energy_with_fermi_level_at_valence_band_top_eV": {"+1": 1.08, "0": 1.81}, "formation_energy_with_fermi_level_in_mid_gap_eV": 1.45, "growth_for_these_energies": {"favours_the_defect": "most", "chemical_potentials_from_elements_at_0_K_eV": {"H": -0.71}, "in_equilibrium_with": ["H₂ gas at 1000 K and 1 bar"]}}, "bader_charges": {"method": "Bader's partition of r²SCAN's density in our DFT code, on VASP's structures and spins, in units of e. They are usually much smaller than formal charges.", "by_the_cell's_charge": {"+1": {"guest": -0.21, "nearest_neighbours": [{"element": "Ru", "count": 3, "mean_charge": -0.66, "in_the_perfect_crystal": -0.77}, {"element": "Si", "count": 3, "mean_charge": 0.81, "in_the_perfect_crystal": 0.77}]}}}, "second_code": {"method": "Our DFT code repeated the stable states in r²SCAN as single points on VASP's structures and spins, with its own PAW files and its own energies of the elements. It then searched each for a lower electronic state, with the spin free and the atoms held. The structures, the band edges, any change in a larger supercell and any hydrogen-like estimate are taken from the first calculation, so those aren't checked.", "formation_energy_from_the_elements_in_mid_gap": {"VASP_eV": 0.75, "dft_eV": 0.74, "difference_as_percent": -1.9}, "search_by_charge": {"+1": "It found no state more than 0.05 eV lower."}}}, "HSE06": {"method": {"name": "HSE06 supercell at one k-point, with the atoms relaxed from where r²SCAN left them after a search in PBEsol, and corrected for its size, with r²SCAN's changes of energy in a larger supercell of 160 atoms at four k-points", "program": "Our DFT code, after the semilocal runs in VASP 6.6.1, with our own scripts for the search, the relaxations and the size correction", "known_error": "As it's run here, 10 levels of interstitial hydrogen were 0.06 eV from measured ones on average, or 23% of their mean depth. For impurities of all sorts it missed our pass mark in Ge, since it lacked over a fifth of the levels and it often mistook the change from one guest to another: 30 levels were 24% of the gap off on average, and mostly too high. The tests of the method as it's run here weren't blind: the calculation, and our rules for which values count, were refined after results on those cases had been seen, though nothing was fitted to them. With an earlier build of VASP, no larger supercell and the atoms held, a blind test passed our mark on hydrogen in eight semiconductors, whose depths were 0.09 eV from measured ones on average (20% of the mean depth)."}, "values": {"host_band_gap_eV": 0.74, "stable_charges": [1, 0], "transition_levels": [{"charges": "+1/0", "above_valence_band_eV": 0.52, "below_conduction_band_eV": 0.22, "doubt": "One of its states may have a widely spread carrier, so it is less sure"}]}}, "DD-RSH-CAM": {"method": {"name": "DD-RSH-CAM supercell at one k-point, with the atoms relaxed from where r²SCAN left them after a search in PBEsol, and corrected for its size, with r²SCAN's changes of energy in a larger supercell of 160 atoms at four k-points", "program": "Our DFT code, after the semilocal runs in VASP 6.6.1, with our own scripts for the search, the relaxations and the size correction", "known_error": "As it's run here, 10 levels of interstitial hydrogen were 0.18 eV from measured ones on average, or 67% of their mean depth, and mostly too deep. We count that as a miss. For impurities of all sorts it missed our pass mark in Ge, since it lacked over a fifth of the levels and it often mistook the change from one guest to another: 30 levels were 23% of the gap off on average, and mostly too high. The tests of the method as it's run here weren't blind: the calculation, and our rules for which values count, were refined after results on those cases had been seen, though nothing was fitted to them. With an earlier build of VASP, no larger supercell and the atoms held, a blind test passed our mark on hydrogen in eight semiconductors, whose depths were 0.13 eV from measured ones on average (29% of the mean depth)."}, "values": {"host_band_gap_eV": 0.47, "stable_charges": [1, 0], "transition_levels": [{"charges": "+1/0", "above_valence_band_eV": 0.32, "below_conduction_band_eV": 0.15, "doubt": "One of its states may have a widely spread carrier, so it is less sure"}]}}}, "agreement": "The functionals r²SCAN, HSE06 and DD-RSH-CAM agree that this defect can turn positive (a donor level), and that it is stable at a charge of +1 and 0. A level counts here however deep it is, and needn't dope the crystal. The one level that can be compared is (+1/0): r²SCAN, HSE06 and DD-RSH-CAM put it 99%, 70% and 68% of the way up their gaps, and differ by 31% of the gap. In r²SCAN it is taken as shallow, with a hydrogen-like model's depth. These results aren't independent: the hybrids start from r²SCAN's structures and spins, or from each other's, and try no other charge, and r²SCAN takes HSE06's band edges.", "formation_energy_from_the_elements_in_mid_gap": {"about": "The guest comes from its element at 0 K, and any atom that it replaces returns to its own, so no compound limits their chemical potentials. The Fermi level is in the middle of HSE06's gap, and each method has its own lowest charge there. The elements have r²SCAN's structures and magnetic orders in each method, but for weak moments and moves worth under 0.05 eV, and any change that r²SCAN found in a larger supercell is added in each. Unless it's noted otherwise, the r²SCAN and rev-vdW-DF2 values are VASP's, shifted by our DFT code's difference from it on single points in r²SCAN. The HSE06 value comes from the same code and supercells as its levels, with no dispersion forces. The rev-vdW-DF2 value comes from single points in VASP on r²SCAN's structures and spins, at each charge within 0.5 eV of the lowest in r²SCAN. HSE06's and rev-vdW-DF2's formation energies haven't been checked against measurements.", "r²SCAN": {"program": "VASP, shifted towards our DFT code", "charge": 1, "energy_eV": 0.74}, "HSE06": {"program": "our DFT code", "charge": 1, "energy_eV": 0.79, "by_charge_with_fermi_level_at_valence_band_top_eV": {"+1": 0.42, "0": 0.95}}, "rev-vdW-DF2": {"program": "VASP, shifted towards our DFT code", "charge": 1, "energy_eV": 0.75}, "agreement": {"on_the_sign": "they agree", "spread_eV": 0.05, "spread_as_percent_of_the_mean_size": 7}}, "explaining_quantities": {"about": "These are for the first supercell, and the charges that came out stable, except those whose energy is only an estimate. Each functional relaxes from the last one's structure, and stops once it's predicted to gain under 8 meV more (16 in r²SCAN, after its first step), so distances may be a few hundredths of an Å off its own minimum, or still the last one's. One k-point can split bonds that should be equal, by as much as 6% for a soft centre in a narrow gap, and so a splitting of that size doesn't show a real distortion. A guest's move off its site may be false too. Orbitals are Kohn–Sham ones at the supercell's one k-point, which misses the band edges, and count from that functional's own valence-band top with no correction for the cell's charge, so they aren't transition levels. The nearest atoms needn't all be bonded.", "host_band_edges_on_r²SCAN's_structure_with_the_mean_potentials_aligned": {"r²SCAN": {"valence_band_top_eV": 0.0, "conduction_band_bottom_eV": 0.29}, "HSE06": {"valence_band_top_eV": -0.31, "conduction_band_bottom_eV": 0.43}}, "host_static_permittivity_in_r²SCAN_principal_values": [49.6, 49.6, 49.6], "r²SCAN": {"moments_and_shares": "within VASP's atomic spheres", "by_charge": {"+1": {"no_atom_moved_in_this_functional": true, "nearest_atoms_Å": {"Ru": [1.83, 1.83, 1.84], "Si": [2.14, 2.14, 2.15]}, "largest_move_of_a_host_atom_Å": 0.11, "the_cell's_moment_μB": 0, "highest_filled_orbital": {"eV": -0.1, "percent_on_the_guest": 0}, "lowest_empty_orbital": {"eV": 0.28, "percent_on_the_guest": 0}}}}, "HSE06": {"moments_and_shares": "Hirshfeld's and Voronoi's, in our DFT code", "by_charge": {"+1": {"nearest_atoms_Å": {"Ru": [1.8, 1.8, 1.81], "Si": [2.18, 2.18, 2.18]}, "largest_move_of_a_host_atom_Å": 0.1, "the_cell's_moment_μB": 0, "highest_filled_orbital": {"eV": -0.18, "percent_on_the_guest": 0}, "lowest_empty_orbital": {"eV": 0.74, "percent_on_the_guest": 0}}, "0": {"nearest_atoms_Å": {"Ru": [1.8, 1.83, 1.83], "Si": [2.16, 2.16, 2.16]}, "largest_move_of_a_host_atom_Å": 0.11, "the_cell's_moment_μB": 1, "moment_on_the_guest_μB": 0.0, "highest_filled_orbital": {"eV": 0.3, "percent_on_the_guest": 0}, "lowest_empty_orbital": {"eV": 0.74, "percent_on_the_guest": 0}}}}, "DD-RSH-CAM": {"moments_and_shares": "Hirshfeld's and Voronoi's, in our DFT code", "by_charge": {"+1": {"nearest_atoms_Å": {"Ru": [1.81, 1.81, 1.81], "Si": [2.17, 2.18, 2.18]}, "largest_move_of_a_host_atom_Å": 0.1, "the_cell's_moment_μB": 0, "highest_filled_orbital": {"eV": -0.13, "percent_on_the_guest": 0}, "lowest_empty_orbital": {"eV": 0.46, "percent_on_the_guest": 0}}, "0": {"nearest_atoms_Å": {"Ru": [1.81, 1.81, 1.82], "Si": [2.18, 2.18, 2.18]}, "largest_move_of_a_host_atom_Å": 0.1, "the_cell's_moment_μB": 1, "moment_on_the_guest_μB": 0.0, "highest_filled_orbital": {"eV": 0.21, "percent_on_the_guest": 0}, "lowest_empty_orbital": {"eV": 0.45, "percent_on_the_guest": 0}}}}}, "structure": {"host": {"relaxed_in": "r²SCAN", "relaxed_by": "our DFT code", "cell": {"a": 4.705}, "sites": [["Ru", "4a", 0.1206, 0.1206, 0.1206], ["Si", "4a", 0.4124, 0.4124, 0.4124]], "starting_structure": "a calculated one from the Materials Project"}, "defect_in_r²SCAN": {"supercell_vectors_Å": [[0.0, -4.705, -9.41], [-9.41, 0.0, 4.705], [-4.705, 9.41, 0.0]], "the_16_nearest_atoms_from_the_guest_by_charge_Å": {"+1": [["Ru", 0.47, -1.61, -0.73], ["Ru", 1.61, 0.74, 0.48], ["Ru", -0.75, -0.47, 1.62], ["Si", 0.64, 0.97, -1.8], ["Si", -1.81, -0.65, -0.94], ["Si", -0.96, 1.81, 0.65], ["Si", 1.47, -1.47, 1.48], ["Si", 2.99, -0.63, -0.89], ["Si", -0.91, -2.99, 0.64], ["Si", 0.62, 0.9, 3.0], ["Ru", -0.74, -0.48, -3.09], ["Ru", 0.48, 3.11, -0.73], ["Ru", -3.11, 0.74, 0.49], ["Ru", -1.88, 1.87, -1.86], ["Si", 1.46, -1.45, -3.25], ["Si", -3.26, -1.46, 1.46]]}}}, "notes": {"on all the methods": ["Charges from +1 to −1 were calculated, in a supercell of 72 atoms whose images lie 10.5 Å apart. There, at one mean-value k-point, away from Γ, VASP relaxed 22 defect structures with PBEsol, and then, with r²SCAN, the best at each charge that the defect held. A relaxation stops, often at its first step in the second functional, once it is predicted to gain under 4 meV more in the first or 8 meV in the second (16 after its first step), and that gain is counted. One that runs out of steps may have up to 50 meV left. The size correction (after Kumagai and Oba) uses a static permittivity of 50. Across a direct gap of only 0.43 eV that permittivity may be too large, and so the correction too small. Of the structures in PBEsol, 4 began from random places, at a charge of +1. Where PBEsol left other forms near the best there, the lowest few were relaxed in r²SCAN too. That stage found no clearly lower state that is counted.", "Only the nearest neighbours are listed, so longer bonds may be left out.", "Every value leaves out spin–orbit coupling, which in r²SCAN narrows the host's gap by 0.07 eV (25%).", "The host was relaxed with its symmetry kept. On a coarser k-mesh that both codes took, VASP's gap with the supercell's PAW files differs from our DFT code's in HSE06 by −0.002 eV (−0.3%), and in DD-RSH-CAM by −0.002 eV (−0.4%).", "DD-RSH-CAM's share of exact exchange comes from the electronic permittivity in r²SCAN, and wasn't made self-consistent. Fitted to the screening in the random-phase approximation on r²SCAN's bands, its inverse range is 1.54 Å⁻¹.", "The search can still miss a lower structure. In 91 settled defects of a random sample, twelve further random starting structures at each charge that they held lowered the least energy at some Fermi level by over 0.1 eV in 11, in r²SCAN's first supercell. The median of those falls was 0.4 eV (17% of the gap), and the largest 1.9 eV. Counting unstable charges too, 27 of 424 states fell by over 0.1 eV. This record's values include no such further random structures.", "To scale any error here, 0.1 eV is 13% of this crystal's gap in HSE06. The tests and other runs of ours that the methods' notes cite mostly used earlier builds of the programs."], "on r²SCAN": ["Aligned by the mean electrostatic potential, HSE06's valence-band top lies 0.31 eV below r²SCAN's, and its conduction-band bottom 0.14 eV above r²SCAN's, whose gap is 0.29 eV with the supercell's settings. Unless it is said below, a deep level stays put while those edges move, so its depth changes by that edge's shift.", "With r²SCAN, VASP also relaxed the states that are stable or nearly so in a larger supercell, of 160 atoms whose images lie 14.1 Å apart, and corrected them likewise. That changed their energies by −0.01 eV at +1. In that cell they and the perfect crystal were last relaxed with four k-points in place of one, which by itself changed their energies by up to 0.01 eV. The results include those changes, while the structures are the first cell's. Any other charge takes the change of the nearest one that was repeated. Counting from the valence-band top, the first cell alone gave (+1/0) shallow, about 0.011 eV from the conduction-band bottom by a hydrogen-like model.", "The level (+1/0) is shallow: no deeper state of its electron was found by a search that began in PBEsol, and a hydrogen-like model with a calculated band mass of 2 free-electron masses binds it by roughly 0.011 eV.", "At a charge of +1, it has 3 Ru at 1.83 Å and 3 Si at 2.14 Å.", "H₂ is taken as no richer than at 1000 K and 1 bar, and all else is at 0 K.", "The chemical potentials rest on energies at 0 K in r²SCAN, by our DFT code, of the elements, the host and any competing phases, each relaxed within its symmetry and searched for lower magnetic states in small cells. Those phases were picked from lists of known and predicted crystals by earlier calculations and learned potentials' estimates, so one may have been missed. Unmeasured cells that seem to be only the host with a little of the guest weren't counted."], "on HSE06": ["Our DFT code then relaxed the perfect cell and two of the defect's structures in HSE06, on the same lattice. The perfect cell's atoms moved by up to 0.02 Å, which gained 0.09 eV, and the defect's structures were given the same moves beforehand. The valence-band top and the gap of 0.74 eV are HSE06's by our DFT code for the crystal's own cell, whose atoms were relaxed likewise, but on a k-mesh and with its symmetry kept. That hardly changed the gap.", "A carrier that is widely spread in r²SCAN isn't shown to be localised in the hybrid. Such an electron's level is less sure.", "At each structure's end our DFT code searched for a lower electronic state, with the net spin free. The atoms were held in that search, so it can miss a state that is lower only once they have moved. For the states that count it found none more than 0.03 eV lower.", "With r²SCAN, VASP also relaxed the states that are stable or nearly so in a larger supercell, of 160 atoms whose images lie 14.1 Å apart, and corrected them likewise. That changed their energies by −0.01 eV at +1. In that cell they and the perfect crystal were last relaxed with four k-points in place of one, which by itself changed their energies by up to 0.01 eV. HSE06 wasn't run in that cell, and its energies at those charges are given the same changes. Any other charge takes the change of the nearest one that was repeated.", "As the Fermi level rises through the gap, the defect's charge goes from +1 to 0. (+1/0) lies 0.52 eV above the valence-band top and 0.22 eV below the conduction-band bottom. No negative state was found to be stable in the gap.", "Counting from the valence-band top, the study from r²SCAN's energies, in the same gap, has (+1/0) shallow, about 0.011 eV from the conduction-band bottom by a hydrogen-like model.", "At a charge of +1, it has 3 Ru at 1.80 Å and 3 Si at 2.18 Å. At a charge of 0, with one unpaired electron and 54% of the atoms' spin on five Ru, it has 3 Ru at 1.80 to 1.83 Å and 3 Si at 2.16 Å.", "The defect's own relaxation in HSE06 gained 0.01 eV at +1 and 0.04 eV at 0.", "From H₂ gas at 1000 K and 1 bar, whatever else that would form, H⁺ costs 1.13 eV with the Fermi level at the valence-band top.", "The following capture's numbers are only for information, and aren't settled, since a carrier has a wide orbital, which so small a cell confines. At a charge of 0 the defect can capture a hole from the valence-band top, which frees 0.52 eV. The atoms then move, by 0.8 amu^½ Å in mass-weighted distance, and give 0.06 eV to phonons, so the emission peaks at 0.46 eV. They relax too little within the cell for the phonons' energy to be told from noise, but by a classical estimate the band is 0.14 eV wide at half its height at 300 K. As it came, that energy is 40 meV, for a Huang–Rhys factor of 1.6, which is only for information. The two states' parabolas cross 0.82 eV up, which is the classical barrier to capture without light. Any error in HSE06's gap passes into these energies."], "on DD-RSH-CAM": ["Our DFT code then relaxed the perfect cell and two of the defect's structures in DD-RSH-CAM, on the same lattice. The perfect cell's atoms moved by up to 0.01 Å, which gained 0.03 eV, and the defect's structures were given the same moves beforehand. The valence-band top and the gap of 0.47 eV are DD-RSH-CAM's by our DFT code for the crystal's own cell, whose atoms were relaxed likewise, but on a k-mesh and with its symmetry kept. That hardly changed the gap. DD-RSH-CAM's share of exact exchange falls from 100% at short range to 3% at long range, which is the inverse of the crystal's electronic permittivity, and is half way between at 0.3 Å. Where a band edge is made of d levels whose shell isn't full, DD-RSH-CAM's gap can be far too wide: by 1 to 3 eV in the monoxides from MnO to NiO (Liu et al., 2020, J. Phys.: Condens. Matter 32, 015502). In our tests it is 0.7 eV too wide in TiO₂, whose shell is empty, and in LiCoO₂, whose cobalt has no moment, it is 6.5 eV where HSE06 gives 4.2.", "A carrier is widely spread in the hybrid. Such an electron's level is less sure.", "At each structure's end our DFT code searched for a lower electronic state, with the net spin free. The atoms were held in that search, so it can miss a state that is lower only once they have moved. For the states that count it found none more than 0.03 eV lower.", "With r²SCAN, VASP also relaxed the states that are stable or nearly so in a larger supercell, of 160 atoms whose images lie 14.1 Å apart, and corrected them likewise. That changed their energies by −0.01 eV at +1. In that cell they and the perfect crystal were last relaxed with four k-points in place of one, which by itself changed their energies by up to 0.01 eV. DD-RSH-CAM wasn't run in that cell, and its energies at those charges are given the same changes. Any other charge takes the change of the nearest one that was repeated.", "As the Fermi level rises through the gap, the defect's charge goes from +1 to 0. (+1/0) lies 0.32 eV above the valence-band top and 0.15 eV below the conduction-band bottom. No negative state was found to be stable in the gap.", "Counting from the valence-band top, the study from r²SCAN's energies, in HSE06's gap of 0.7 eV, has (+1/0) shallow, about 0.011 eV from the conduction-band bottom by a hydrogen-like model.", "At a charge of +1, it has 3 Ru at 1.81 Å and 3 Si at 2.17 Å. At a charge of 0, with one unpaired electron and 50% of the atoms' spin on seven Ru, it has 3 Ru at 1.81 Å and 3 Si at 2.18 Å.", "The defect's own relaxation in DD-RSH-CAM gained 0.01 eV at +1 and 0.03 eV at 0. At a charge of 0 a carrier has a wide orbital, which in so small a cell gains up to 0.06 eV too much by exchange with itself, so it may be bound that much less.", "From H₂ gas at 1000 K and 1 bar, whatever else that would form, H⁺ costs 1.26 eV with the Fermi level at the valence-band top."]}, "run_times": ["HSE06 single point, with a search for lower states, in our DFT code, 2 runs (72 to 73 atoms): 213 to 725 s each on 8 vCPUs (AMD EPYC, Intel Xeon).", "HSE06 relaxation, with a search for lower states, in our DFT code, 3 runs (72 to 73 atoms): 552 to 9,166 s each on 8 vCPUs (Intel Xeon).", "HSE06 band edges of the host in our DFT code, 2 runs (8 atoms): 23 to 26 s each on 16 vCPUs (AMD EPYC, Intel Xeon).", "HSE06 relaxation of the host's own cell in our DFT code (8 atoms): 15 s on 8 vCPUs (AMD EPYC).", "DD-RSH-CAM single point, with a search for lower states, in our DFT code (72 atoms): 540 s on 8 vCPUs (AMD EPYC).", "DD-RSH-CAM relaxation, with a search for lower states, in our DFT code, 3 runs (72 to 73 atoms): 270 to 4,462 s each on 8 vCPUs (Intel Xeon).", "DD-RSH-CAM band edges of the host in our DFT code, 2 runs (8 atoms): 27 to 32 s each on 16 vCPUs (AMD EPYC, Intel Xeon).", "DD-RSH-CAM relaxation of the host's own cell in our DFT code (8 atoms): 20 s on 8 vCPUs (AMD EPYC).", "HSE06 single point of a reference in our DFT code (2 atoms): 5 s on 8 vCPUs (AMD EPYC).", "DD-RSH-CAM single point of a reference in our DFT code (2 atoms): 10 s on 8 vCPUs (AMD EPYC).", "r²SCAN single point, with a search for lower states, in our DFT code, 2 runs (72 to 73 atoms): 134 to 353 s each on 8 vCPUs (AMD EPYC, Intel Xeon).", "r²SCAN single point of a reference in our DFT code (2 atoms): 4 s on 8 vCPUs (AMD EPYC)."]}